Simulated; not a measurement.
{"material": "amorphous Zn₇₄Sn₂₆ oxide", "nominal_atomic_percent": {"O": 55.75, "Sn": 11.5, "Zn": 32.74}, "how_its_cells_were_made": "The learned potential PET-MAD-S 1.6 cooled 6 melts of about 100 atoms (starting temperature 3000 to 3600 K) at 66 to 240 K/ps, with its pressure corrected to DFT's, to 45% of their starting temperature, and then to 300 K in a few ps. VASP, in r²SCAN+rVV10 without spin, then relaxed each glass's atoms and volume at 0 K. Springs kept the hot anions from pairing. So fast a quench leaves more disorder than a real glass has, and the composition may really crystallise or unmix.", "cells": 6, "density": {"method": "The volume that VASP's r²SCAN+rVV10 gave after the learned potential's quench.", "known_error": "It was 4% from the measured density (root mean square) in 45 oxide glasses and dense films.", "g_per_cm3": 6.03}, "thermal_conductivity": {"method": "Calculated by the harmonic theory of Allen and Feldman, in r²SCAN+rVV10 without spin, by our plane-wave PAW DFT code. That relaxed each cell's atoms again at its volume, to 0.003 eV/Å, and found its force constants by perturbation theory, at 500 eV and Γ. They were interpolated to 4×4×4 wavevectors, with the long-ranged forces of the Born charges. A mode's diffusivity sums its couplings to the others by the heat flux, and we gave that sum's delta function a Gaussian's standard deviation of 0.95 to 1 meV, which is four spacings of the lower half of the modes. The modes have Bose–Einstein statistics, and the structure is frozen at every temperature. Anharmonicity, the long free paths of sound waves, any electrons' heat and a film's interfaces are left out.", "known_error": "It usually reads low, and it failed its check on films. For about 55 bulk oxide glasses at room temperature, it gave a median 0.8 of the measured value, and 0.65 to 1.1 for eight in ten. About a quarter of those were measured as diffusivities, which we multiplied by our own heat capacities. For 19 oxide and nitride films the median was 0.8 too, but that range was 0.5 to 1.6, and it predicted the changes between one laboratory's films no better than assuming none. In–Zn and In–Ga–Zn oxides read 0.45 to 0.75, and no oxide of Hf or Zr could be checked. Other temperatures are nearly unchecked, and the cold values can be much lower still, as Si₃N₄'s was at 100 K.", "numerical_tests": "In tests on three to fourteen oxide cells each, other k-points, a higher cutoff or HSE06 moved the value at 300 K by under 2%. Twice the atoms moved Al₂O₃'s by 2%, and SiO₂'s by −1 ± 8%. VASP's force constants, with our own sum, agreed within 3% in two cells.", "cautions": ["Some of these results are doubtful; see the notes after them."], "at_300_k_w_per_m_k": 0.814, "its_standard_error_over_the_cells": 0.009, "by_cell_at_300_k_w_per_m_k": {"1": 0.773, "2": 0.823, "3": 0.835, "4": 0.813, "5": 0.818, "6": 0.824}, "thermal_diffusivity_at_300_k_mm2_per_s": 0.3, "by_temperature_w_per_m_k": {"100 K": 0.467, "150 K": 0.608, "200 K": 0.704, "250 K": 0.769, "300 K": 0.814, "400 K": 0.868, "500 K": 0.896, "600 K": 0.913}, "notes_on_the_results": {"cautions": ["In cell 4, some interpolated modes away from Γ are imaginary, and are left out."]}}, "minimum_thermal_conductivity": {"method": "Cahill and Pohl's formula, for comparison, with the speeds of sound from Voigt's averages of VASP's r²SCAN+rVV10 elastic constants. For those a learned potential proposed how the ions follow a strain.", "known_error": "For about 75 oxides and nitrides, the value at 300 K was a median 1.0 times the measured one, and 0.7 to 1.6 for eight in ten. Such cells' Young's moduli average about a fifth under the measured ones, so the speeds are probably a tenth low.", "longitudinal_and_transverse_speeds_km_per_s": [5.18, 2.58], "at_300_k_w_per_m_k": 0.97, "at_high_temperature_w_per_m_k": 1.1}, "thermodynamics": {"method": "Our harmonic sums over the same r²SCAN+rVV10 modes of our DFT code, at constant volume.", "known_error": "They weren't checked against measurements. They leave out anharmonicity, expansion, the glass transition and the configurational entropy.", "heat_capacity_j_per_g_k": {"100 K": 0.207, "150 K": 0.297, "200 K": 0.365, "250 K": 0.414, "300 K": 0.449, "400 K": 0.493, "500 K": 0.517, "600 K": 0.531}, "vibrational_entropy_at_300_k_j_per_k_and_mole_of_atoms": 22.4, "zero_point_energy_mev_per_atom": 60.7}, "vibrations": {"method": "Our sums over the same harmonic r²SCAN+rVV10 modes and Allen–Feldman diffusivities of our DFT code, with the cells pooled. A participation ratio is 1 where all atoms share a mode's energy equally.", "known_error": "They weren't checked against measurements. In four cells of various glasses, VASP's wavenumbers agreed within about 5 cm⁻¹ (root mean square). So small a cell describes the lowest band poorly, and overstates a localised mode's participation ratio.", "columns": ["per cent of the modes", "their mean diffusivity in mm²/s", "per cent of the conductivity at 300 K", "their mean participation ratio at Γ", "per cent of the infrared intensity at Γ, by the Born charges of every cell"], "by_wavenumber_per_cm": {"0 to 50": [1.8, 0.842, 6.3, 0.19, 0.2], "50 to 100": [10.1, 0.424, 17.7, 0.29, 1.2], "100 to 150": [13.2, 0.379, 20.5, 0.33, 2.0], "150 to 200": [9.7, 0.357, 13.8, 0.38, 3.4], "200 to 250": [8.7, 0.3, 10.0, 0.39, 5.2], "250 to 300": [7.4, 0.203, 5.4, 0.37, 8.0], "300 to 350": [6.3, 0.185, 4.0, 0.29, 12.0], "350 to 400": [6.0, 0.212, 4.1, 0.26, 18.0], "400 to 450": [6.4, 0.226, 4.3, 0.26, 13.5], "450 to 500": [6.6, 0.231, 4.2, 0.26, 12.6], "500 to 550": [6.6, 0.232, 3.9, 0.25, 8.4], "550 to 600": [6.1, 0.213, 3.0, 0.23, 7.1], "600 to 650": [5.3, 0.168, 1.9, 0.16, 4.4], "650 to 700": [3.7, 0.092, 0.6, 0.09, 2.3], "700 to 750": [1.8, 0.043, 0.1, 0.05, 1.3], "750 to 800": [0.3, 0.012, 0.0, 0.02, 0.3]}}, "dielectric_response": {"method": "Perturbation theory in r²SCAN+rVV10 by our DFT code, on a shifted 2×2×2 mesh, with the ions' part from the harmonic modes at Γ. One soft mode can dominate that part in a cell, so these are medians over every cell.", "known_error": "These weren't themselves checked against measurements. In 356 oxide cells both constants were a median 2% above those of a method in VASP, whose static constant erred by about 25% against measured oxides. That one was 1.6 to 1.8 times too high for five of nine films with much La or Zr, and only 0.4 to 0.6 of the four highest measured constants, those of Nb₂O₅, SrTa₂O₆, LaLuO₃ and a bismuth borate.", "electronic_dielectric_constant": 4.32, "static_dielectric_constant": 14.0, "mean_born_charges_e": {"O": -2.07, "Sn": 3.92, "Zn": 2.16}}, "notes_on_the_results": {"remarks": ["1 of the 6 melts showed Bragg peaks at first, and ended amorphous only when cooled again, faster."]}, "run_times": ["r²SCAN+rVV10 relaxation, perturbation theory with a field and Allen–Feldman sums in our DFT code, 6 runs (97 to 102 atoms): 508 to 817 s each on 16 vCPUs (AMD EPYC)."]}